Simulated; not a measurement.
{"formula": "Cs2TaCl6", "space_group": "Fm-3m", "property": "magnetocrystalline anisotropy and orbital moments", "method": {"name": "r²SCAN with spin–orbit coupling", "program": "dft", "known_error": "Our tests hardly cover such a crystal, and so don't give its error."}, "notes": ["With 4d and 5d ions we have set three insulators against measurements, whose sizes are uncertain by a factor of two or three. For SrRu₂O₆ and NaOsO₃ r²SCAN gave the measured easy axis, but a smaller size, by up to about five times, or fifteen with canting left out. For (NH₄)₂ReF₆, with rubidium standing in for its ammonium, it gave about twice the size that a powder's susceptibility suggests, and the other sign.", "The finest k-mesh has 216 points, with a smearing of 0.05 eV.", "The anisotropy is for 0 K, and includes the dipolar energy.", "The remaining notes are on the crystal's structure and ground state.", "Without a U, the gap in r²SCAN+rVV10 of a compound with moments on an open d shell can be several times too narrow.", "The magnetic orders were compared without spin–orbit coupling, which is strong on Ta, and can change which is lowest.", "r²SCAN+rVV10 can choose the wrong magnetic order, or give one to a crystal that really has none."], "caution": "Some of these results are doubtful; see the notes after them.", "structure": {"cell": {"a": 10.217}, "sites": [["Cs", "8c", 0.25, 0.25, 0.25], ["Ta", "4a", 0, 0, 0], ["Cl", "24e", 0.2365, 0, 0]], "relaxed_in": "r²SCAN+rVV10", "starting_structure": "a measured one from the Crystallography Open Database"}, "values": {"anisotropy_constant_MJ_per_m3": -2.93, "anisotropy_energy_meV_per_magnetic_atom": -4.9, "easy_plane_at_right_angles_to": "[1 −1 −1]", "direction_is_clear_of_the_known_error": null}, "ground_state": {"method": "r²SCAN+rVV10", "program": "dft", "energy_above_hull_meV_per_atom": 0, "magnetic_order": "ferromagnetic"}, "notes_on_the_results": {"notes": ["These values may be far off, even in sign, since it is an insulator whose Ta has 1 of one spin's d orbitals, and none of the other's, over 80% full.", "The anisotropy is from self-consistent runs with spin–orbit coupling, since second variation fails for it. In r²SCAN, without the coupling, the spin moments within atomic spheres are Ta 0.55 μB. Without spin–orbit coupling, and on a rough k-mesh, the gap is about 0.4 eV. With the coupling, the narrowest in the self-consistent runs is 0.30 eV.", "The spins come out lying in the plane at right angles to [1 −1 −1]. Along [1 −1 −1] they cost 4.88 meV per magnetic atom more, so K = −2.93 MJ/m³. The order has less symmetry than the crystal, and these directions are for one of its domains.", "No orbital moments are given, since they come from second variation, which fails for this crystal.", "The remaining notes are on the crystal's structure and ground state.", "A distortion to a lower symmetry strains the crystal by up to 0.8% and shifts atoms by up to 0.03 Å, which is averaged out in the structure that is given."]}, "run_times": {"this_property": ["r²SCAN single point with force-theorem magnetic anisotropy, stopped by an error (9 atoms, 4×4×4 k-mesh, spin-polarised): 16 s on 16 vCPUs (AMD EPYC).", "r²SCAN single point (9 atoms, 4×4×4 k-mesh, spin-polarised): 17 s on 4 vCPUs (AMD EPYC).", "pymatgen, Ewald sums of magnetic dipoles: 1 s on 4 vCPUs (AMD EPYC).", "r²SCAN+SOC single point, 2 runs (9 atoms, 4×4×4 k-mesh): 87 s to 2.1 min each on 4 vCPUs (AMD EPYC).", "r²SCAN+SOC single point, 2 runs (9 atoms, 6×6×6 k-mesh): 70 to 97 s each on 16 vCPUs.", "Together these used 64 vCPU-minutes."]}}